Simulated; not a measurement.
{"formula": "GeSi7O16", "space_group": "P3_121", "property": "core-level shift in X-ray photoemission", "of": {"line": "Si 2p", "reference": "silicon, in space group 227"}, "method": {"name": "r²SCAN without spin–orbit coupling, with a core electron taken out of one atom in a supercell of 72 atoms, and the valence electrons relaxed (ΔSCF). Our own script subtracts the reference crystal's result", "program": "VASP 6.6.1, with our DFT code and pydefect 0.10.1 for a charged supercell's images", "known_error": "In our tests on 16 lines of oxides with a gap, 11 shifts were 0.4 to 1.5 eV above the measured ones, by 1.1 on average, and the others, which were Ti's and those of the narrow-gap Bi₂O₂Se, were up to 0.8 below them."}, "notes": ["The hole leaves the supercell charged. The screening part includes a correction of +0.86 eV for its periodic images, with the electrons' permittivity of 2.4 to 2.5 that our DFT code gives in r²SCAN.", "Where Si is bonded to oxygen or fluorine, as here, its line is less sure than usual. In our tests on oxides, a second code's shifts differed from VASP's by 0.3 to 0.5 eV.", "Counted from the valence band's top, as the known error's measurements of such crystals are too, a shift tells as much of that top as of the atom's charge. Counted from the Fermi level, as most spectra are, the line would lie higher by up to that top's real distance from the conduction band. The top is r²SCAN's, whose error differs between kinds of state, so a small shift between two crystals with unlike tops may be the functional's.", "The reference is counted from its valence band's top, so the shift is higher than it would be from its Fermi level, by up to its gap. The reference's hole is corrected for its periodic images, and that is subtracted with it.", "The sites of Si are numbered as the structure lists them, and a value without a site is the mean over its atoms.", "A positive shift is a higher binding energy than the reference's. The initial-state part is from the level's depth in the ground state, and the screening part is positive where the hole is screened less well than in the reference. Satellites, vibrations and surfaces are left out.", "The level's depth is from the crystal's own cell, and the screening part from two runs of the supercell with the same settings, with the hole and without. There the hole's atom is a species of its own, and the others may have softer PAW files.", "The reference was calculated at its measured structure.", "The remaining notes are on the crystal's structure and ground state.", "The gap in r²SCAN is typically 20 to 30% too narrow, by our tests."], "structure": {"cell": {"a": 9.863, "c": 10.869}, "sites": [["Ge", "3a", 0.2342, 0, "1/3"], ["Si", "3a", 0.7353, 0, "1/3"], ["Si", "3b", 0.236, 0, "5/6"], ["Si", "3b", 0.7286, 0, "5/6"], ["Si", "6c", 0.2319, 0.5015, 0.3364], ["Si", "6c", 0.2345, 0.501, 0.8372], ["O", "6c", 0.0569, 0.8515, 0.28], ["O", "6c", 0.0657, 0.3689, 0.7857], ["O", "6c", 0.0721, 0.3667, 0.2747], ["O", "6c", 0.0735, 0.8663, 0.7739], ["O", "6c", 0.1336, 0.7057, 0.6092], ["O", "6c", 0.1417, 0.7081, 0.1136], ["O", "6c", 0.2057, 0.6379, 0.3937], ["O", "6c", 0.2106, 0.6373, 0.8961]], "relaxed_in": "r²SCAN", "starting_structure": "an ordered model of a disordered alloy, made by putting other elements into a structure from the Materials Project or the Crystallography Open Database and relaxing it with the learned potential PET-OMat"}, "values": {"binding_energy_from_the_valence_band_top_eV": 99.84, "binding_energy_shift_eV": 1.05, "initial_state_part_eV": -1.62, "screening_part_eV": 2.68, "binding_energy_from_the_valence_band_top_by_site_eV": {"Si1": 99.85, "Si2": 99.94, "Si3": 99.75, "Si4": 99.91, "Si5": 99.77}, "binding_energy_shift_by_site_eV": {"Si1": 1.06, "Si2": 1.15, "Si3": 0.96, "Si4": 1.12, "Si5": 0.98}, "initial_state_part_by_site_eV": {"Si1": -1.64, "Si2": -1.55, "Si3": -1.65, "Si4": -1.57, "Si5": -1.68}, "screening_part_by_site_eV": {"Si1": 2.7, "Si2": 2.7, "Si3": 2.62, "Si4": 2.69, "Si5": 2.66}, "counted_from": "the valence band's top", "reference_counted_from": "the valence band's top"}, "ground_state": {"method": "r²SCAN", "program": "our DFT code", "energy_above_hull_meV_per_atom": 13, "magnetic_order": "none"}, "run_times": {"this_property": ["Our DFT code, r²SCAN DFPT permittivity and Born charges with their ground state (72 atoms, 18 k-points, further k-points of its own for the field's response): 1.7 min on 16 vCPUs (AMD EPYC).", "Our DFT code, r²SCAN DFPT permittivity and Born charges with their ground state (2 atoms, 9×9×9 k-mesh, further k-points of its own for the field's response): 3 s on 4 vCPUs (AMD EPYC).", "pydefect, image-charge correction, 2 runs: 2 s each on 4 vCPUs.", "Its runs, timed or not, include those on its reference."]}}